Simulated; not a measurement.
{"title": "NH₃(g) → NH₂* + H*, at the two atoms of one dimer (bare Si and bare Ge) on Si(001)-2×1", "sort": "dissociative adsorption", "process": "epitaxy on Si from the vapour, or its doping, pretreatment or contamination", "equation": "NH₃(g) → NH₂* + H*", "surface": "Si(001)-2×1: rows of dimers, eight to a cell. It is clean. The site is the two atoms of one dimer (Si and Ge), which are bare. In the equation, * marks a group on the surface.", "molecules": ["ammonia"], "series": [{"series": "dissociative adsorption, as the reaction changes (crystal: Si; face: (001)-2×1; cover of the other sites: none; at the two atoms of one dimer (bare Si and bare Ge))", "what_changes": "the reaction", "here": "NH₃(g) → NH₂* + H*"}, {"series": "dissociative adsorption, as the site's atoms change (reaction: NH₃(g) → NH₂* + H*; crystal: Si; face: (001)-2×1; cover of the other sites: none; site: the two atoms of one dimer)", "what_changes": "the site's atoms", "here": "at the two atoms of one dimer (bare Si and bare Ge)"}, {"series": "dissociative adsorption, as the cover of the other sites changes (reaction: NH₃(g) → NH₂* + H*; crystal: Si; face: (001)-2×1; at the two atoms of one dimer (bare Si and bare Ge))", "what_changes": "the cover of the other sites", "here": "none"}, {"series": "dissociative adsorption, as the site changes (reaction: NH₃(g) → NH₂* + H*; crystal: Si; face: (001)-2×1; cover of the other sites: none; site's atoms: Si and Ge)", "what_changes": "the site", "here": "at the two atoms of one dimer (bare Si and bare Ge)"}], "method": {"slab": "The slab has 7 atomic layers, and was built at the bulk's r²SCAN+rVV10 lattice constants. Its lowest two layers are held, as is the underside's ending of H. The top's reconstruction and cover were chosen, and weren't tested against others. For this record DFT relaxed all but the 64 held atoms of the slab's 144 (GeSi₁₁₁H₃₂), in a periodic cell of 15.37 by 15.37 Å at 90° (2.36 nm²) that is 25 Å high.", "dft": "Plane-wave PAW DFT in our DFT code, with a cutoff of 510 eV (around which the plane waves fade out), the single k-point (0.25, 0.25), Gaussian smearing of 0.02 eV and a dipole correction. Each gas is one molecule in a box, at the same cutoff. Structures were converged on r²SCAN+rVV10's own forces, to 0.03 eV/Å unless a doubt says otherwise, by our optimiser, in which a learned potential only chooses the next point. Each energy is then a single point with a search for lower electronic states, magnetic ones included. The values in HSE06-D3(BJ), rev-vdW-DF2 and RPBE are such single points on r²SCAN+rVV10's structures, and not those methods' own minima or saddles. RPBE has no dispersion term, so can put a state that dispersion binds, as it does a large adsorbed molecule, far too high.", "search": "Paths were searched with the potential PET-MAD (PET-MAD-S 1.6, learned from r²SCAN without spin), with D3(BJ) added. From 2 choices of reacting atoms it relaxed 194 poses with the bonds half made, tried to climb from 19 of them to saddles, and drove the bonds from 20 other starts, and found 39 paths, repeats included. The choices were of these sorts: NH₂ goes to the Si atom and H to the Ge atom; NH₂ goes to the Ge atom and H to the Si atom. Some of those tries were on this slab with its other bare atoms of group IV capped by H, since the potential can let them catch the fragments. A saddle from there was only a first guess on the bare slab. 3 of the lowest paths were then tried in DFT. The record gives one that runs downhill from the gas if there is one, and otherwise the lowest, preferring those without side reactions. Each saddle has a negative curvature in DFT, and was followed down on both sides. A lower path, or another reaction altogether, may exist. Any barrier between the gas and the path's start wasn't searched for in DFT.", "zero_point_terms": "They are harmonic, from the vibrations of 10 atoms at and around the reacting bonds, with all the others held. Each is for r²SCAN+rVV10's own states, and needn't suit a method whose value is between others.", "warnings": "The optimiser's points go through the program's interface for dynamics, which can warn of a trajectory's energy whenever the search jumps to an unrelated structure. A real change of electronic state at a given structure shows against its single point, and is then listed as a doubt."}, "known_errors": ["This sort of step missed our check against measurements. Against 3 measured activation energies of hydrides' and HCl's sticking on Si(001) and Ge(001), with zero-point terms added and the lowest of our mechanisms for each, r²SCAN+rVV10 was off by 0.33 eV on average (98% of their mean size), and too low in each. On the same structures the error was 0.26 eV (77%) in HSE06-D3(BJ), 0.21 eV (62%) in rev-vdW-DF2, 0.19 eV (57%) in RPBE. An apparent activation energy of sticking is only a rough measure of the saddle's energy from the gas.", "In 94 random steps of this kind, a second search with two to four times the tries found a path more than 0.1 eV lower, or one with no barrier, in 6, where barriers averaged 1.0 eV. Six slower ones hadn't ended, and neither search can find a mechanism that wasn't among its routes.", "On our structures, mostly of non-metals, VASP's single points repeated 133 of r²SCAN+rVV10's barriers to 0.008 eV on average (1% of their mean size), and 159 reaction energies to 0.012 eV (1%). A finer k-mesh moved such values by under 0.01 eV on average (under 1%), and by 0.17 eV at most.", "Energies are electronic ones, extrapolated to no smearing, with no zero-point, thermal or entropy terms and no spin–orbit coupling. They hold for this slab and coverage, and the slab's size wasn't varied for this case."], "reacting_bonds": {"site_and_mechanism": "NH₂ goes to the Si atom and H to the Ge atom", "bonds_to_form": ["N145–Si11", "H146–Ge12"], "bonds_to_break": ["N145–H146"]}, "outcome": "One saddle was found on the path.", "values": [{"quantity": "barrier", "definition": "The energy of the saddle less that of the adsorbed complex. The path itself starts 0.06 eV above the latter, and no barrier between those two was calculated.", "eV": {"r²SCAN+rVV10": 1.21, "HSE06-D3(BJ)": 1.35, "rev-vdW-DF2": 1.21, "RPBE": 1.26}, "agreement": "The slab's 3 methods with dispersion span 0.14 eV, or 12% of r²SCAN+rVV10's value.", "zero_point_term_to_add_eV": {"r²SCAN+rVV10": -0.21}}, {"quantity": "saddle's energy from the gas", "definition": "The energy of the saddle less that of the reactants apart. It's negative where the saddle lies below the gas's level.", "eV": {"r²SCAN+rVV10": -0.48, "HSE06-D3(BJ)": -0.33, "rev-vdW-DF2": -0.29, "RPBE": 0.15}, "agreement": "The slab's 3 methods with dispersion agree on the sign, and span 0.19 eV, or 40% of r²SCAN+rVV10's value. RPBE, without dispersion, has the opposite sign to r²SCAN+rVV10.", "zero_point_term_to_add_eV": {"r²SCAN+rVV10": -0.06}}, {"quantity": "reverse barrier", "definition": "The energy of the saddle less that of the path's end.", "eV": {"r²SCAN+rVV10": 1.48, "HSE06-D3(BJ)": 1.53, "rev-vdW-DF2": 1.35, "RPBE": 1.38}, "agreement": "The slab's 3 methods with dispersion span 0.18 eV, or 12% of r²SCAN+rVV10's value.", "zero_point_term_to_add_eV": {"r²SCAN+rVV10": -0.05}}, {"quantity": "adsorption energy", "definition": "The energy of the adsorbed complex less that of the reactants apart. It's negative where the gas binds. In that state Si11–N145 formed already, though none of the step's bonds has parted. Only places near the reacting sites were searched.", "eV": {"r²SCAN+rVV10": -1.69, "HSE06-D3(BJ)": -1.67, "rev-vdW-DF2": -1.5, "RPBE": -1.11}, "agreement": "The slab's 3 methods with dispersion agree on the sign, and span 0.19 eV, or 11% of r²SCAN+rVV10's value. RPBE, without dispersion, has the same sign as r²SCAN+rVV10.", "zero_point_term_to_add_eV": {"r²SCAN+rVV10": 0.15}}, {"quantity": "reaction energy", "definition": "The energy of the path's end less that of the reactants apart. It's negative where the step releases energy. The product is the minimum in which this path ends, and may not be the lowest.", "eV": {"r²SCAN+rVV10": -1.96, "HSE06-D3(BJ)": -1.85, "rev-vdW-DF2": -1.63, "RPBE": -1.23}, "agreement": "The slab's 3 methods with dispersion agree on the sign, and span 0.33 eV, or 17% of r²SCAN+rVV10's value. RPBE, without dispersion, has the same sign as r²SCAN+rVV10.", "zero_point_term_to_add_eV": {"r²SCAN+rVV10": -0.01}}], "rate_constants": {"about": "log₁₀ of rates in s⁻¹ over one saddle at one site, by harmonic transition-state theory. Each takes its method's energies, and r²SCAN+rVV10's quantum vibrations of the atoms that the zero-point terms cover, with those under 50 cm⁻¹ raised to that. The spread is that of the methods with dispersion. It isn't the whole error, since tunnelling, other paths, anharmonic motion and the other atoms' entropy are left out. None is given where a barrier is too low for the theory, or from a molecule that the method binds by under 3kT. They haven't been checked against measurements, and aren't rates of growth or etching.", "tables": [{"of": "From the gas over the saddle. It's for a free site and an ideal gas at 1 Torr, and holds while adsorbed molecules mostly desorb again. None is given where they would mostly fill the site.", "rates": [{"celsius": 400, "log10_per_second": {"r²SCAN+rVV10": null, "HSE06-D3(BJ)": null, "rev-vdW-DF2": 4.6, "RPBE": 1.3}}, {"celsius": 600, "log10_per_second": {"r²SCAN+rVV10": null, "HSE06-D3(BJ)": 4.3, "rev-vdW-DF2": 4.0, "RPBE": 1.5}}, {"celsius": 800, "log10_per_second": {"r²SCAN+rVV10": 4.6, "HSE06-D3(BJ)": 3.9, "rev-vdW-DF2": 3.8, "RPBE": 1.7}, "spread_in_decades": 0.8}, {"celsius": 1000, "log10_per_second": {"r²SCAN+rVV10": 4.4, "HSE06-D3(BJ)": 3.8, "rev-vdW-DF2": 3.6, "RPBE": 1.9}, "spread_in_decades": 0.8}]}, {"of": "From the adsorbed complex over the saddle. The molecule can desorb instead, so this doesn't rank gases by how readily they react.", "rates": [{"celsius": 400, "log10_per_second": {"r²SCAN+rVV10": 5.0, "HSE06-D3(BJ)": 4.0, "rev-vdW-DF2": 5.0, "RPBE": 4.7}, "spread_in_decades": 1.0}, {"celsius": 600, "log10_per_second": {"r²SCAN+rVV10": 6.8, "HSE06-D3(BJ)": 6.0, "rev-vdW-DF2": 6.8, "RPBE": 6.5}, "spread_in_decades": 0.8}, {"celsius": 800, "log10_per_second": {"r²SCAN+rVV10": 8.0, "HSE06-D3(BJ)": 7.3, "rev-vdW-DF2": 8.0, "RPBE": 7.7}, "spread_in_decades": 0.7}, {"celsius": 1000, "log10_per_second": {"r²SCAN+rVV10": 8.8, "HSE06-D3(BJ)": 8.2, "rev-vdW-DF2": 8.8, "RPBE": 8.6}, "spread_in_decades": 0.6}]}, {"of": "Backwards from the path's end over the saddle.", "rates": [{"celsius": 400, "log10_per_second": {"r²SCAN+rVV10": 1.9, "HSE06-D3(BJ)": 1.6, "rev-vdW-DF2": 2.9, "RPBE": 2.6}, "spread_in_decades": 1.3}, {"celsius": 600, "log10_per_second": {"r²SCAN+rVV10": 4.4, "HSE06-D3(BJ)": 4.1, "rev-vdW-DF2": 5.2, "RPBE": 4.9}, "spread_in_decades": 1.1}, {"celsius": 800, "log10_per_second": {"r²SCAN+rVV10": 5.9, "HSE06-D3(BJ)": 5.7, "rev-vdW-DF2": 6.6, "RPBE": 6.4}, "spread_in_decades": 0.9}, {"celsius": 1000, "log10_per_second": {"r²SCAN+rVV10": 7.0, "HSE06-D3(BJ)": 6.8, "rev-vdW-DF2": 7.5, "RPBE": 7.4}, "spread_in_decades": 0.7}]}]}, "notes": ["HSE06-D3(BJ)'s values are less sure, since the program warned of the surface before the step, the saddle, the path's end and the adsorbed complex (dispersion reference change)."], "states": {"about": "All of these are r²SCAN+rVV10's, unless a key names another method. An atom's number is its place in the cell, and a bonded neighbour is any atom within about 1.3 times the sum of the covalent radii, which at a saddle can be a mere contact. Energies count from the surface before the step, with any arriving gas far away. An imaginary wavenumber is from DFT's curvature along a direction that the optimiser's model gave, so its size is a lower limit. Stiff vibrations are the harmonic ones above 1300 cm⁻¹, of the atoms around the reacting bonds alone. Bader's charges are left out where their basins were doubtful, and on a slab with covalent bonds between like atoms, where their signs can mislead. Löwdin's are on another scale, and are too positive by the electrons that their orbitals miss, as their mean shows. A slab's gap and edges are those of the whole thin slab at its k-points, surface states and underside included, so they aren't the material's own. Those points omit Γ, so they can overstate even the slab's gap, and serve only to compare states. Where a molecule has no bound empty level, its LUMO is a state of its box. The dipole is the whole cell's, and is positive where its positive end is on top.", "in_order": [{"state": "the surface before the step", "is": "a minimum", "bonded_neighbours_Å": {"Si11": "Si23 2.33, Si27 2.33, Ge12 2.45", "Ge12": "Si11 2.45, Si24 2.47, Si28 2.47"}, "loewdin_charges_e": {"Si11": 0.27, "Ge12": -0.16, "mean of all atoms": 0.04}, "gap_eV": {"r²SCAN+rVV10": 0.59, "HSE06-D3(BJ)": 0.97}, "band_edges_from_the_vacuum_eV": {"r²SCAN+rVV10": {"highest_filled": -5.33, "lowest_empty": -4.74}, "HSE06-D3(BJ)": {"highest_filled": -5.49, "lowest_empty": -4.53}}, "dipole_e_Å": -0.3}, {"state": "the arriving gas", "is": "a molecule of NH₃", "lengths_Å": {"N145–H146": 1.01}, "stiff_vibrations_per_cm": [1670, 1671, 3473, 3592, 3595], "bonded_neighbours_Å": {"N145": "H146 1.01, H147 1.01, H148 1.01", "H146": "N145 1.01"}, "loewdin_charges_e": {"N145": -0.82, "H146": 0.33, "mean of all atoms": 0.04}, "homo_lumo_gap_eV": {"r²SCAN+rVV10": 6.23, "HSE06-D3(BJ)": 6.76}}, {"state": "the adsorbed complex", "is": "a minimum off the path, the lowest that was found with the gas whole, which may lie at another site", "energy_eV": -1.69, "lengths_Å": {"N145–H146": 1.02, "N145–Si11": 1.95, "H146–Si11": 2.5}, "stiff_vibrations_per_cm": [1321, 1624, 1639, 3369, 3463, 3494], "bonded_neighbours_Å": {"Si11": "N145 1.95, Si27 2.35, Si23 2.35, Ge12 2.50", "N145": "H148 1.02, H146 1.02, H147 1.02, Si11 1.95", "H146": "N145 1.02"}, "loewdin_charges_e": {"Si11": 0.35, "N145": -0.62, "H146": 0.37, "mean of all atoms": 0.04}, "gap_eV": {"r²SCAN+rVV10": 0.64, "HSE06-D3(BJ)": 1.02}, "dipole_e_Å": 0.25}, {"state": "the path's start", "is": "a minimum", "energy_eV": -1.63, "lengths_Å": {"N145–Si11": 1.97, "H146–Ge12": 3.18, "N145–H146": 1.02}}, {"state": "the saddle", "is": "a saddle", "energy_eV": -0.48, "lengths_Å": {"N145–Si11": 1.83, "H146–Ge12": 1.77, "N145–H146": 1.51}, "angles_deg": {"H146–N145–Si11": 85, "N145–H146–Ge12": 127}, "imaginary_wavenumber_per_cm": 1284, "stiff_vibrations_per_cm": [1541, 3460, 3562], "bonded_neighbours_Å": {"Si11": "N145 1.83, Si23 2.34, Si27 2.34, Ge12 2.44", "Ge12": "H146 1.77, Si28 2.40, Si24 2.40, Si11 2.44", "N145": "H148 1.02, H147 1.02, Si11 1.83", "H146": "Ge12 1.77"}, "loewdin_charges_e": {"Si11": 0.44, "Ge12": -0.18, "N145": -0.74, "H146": 0.15, "mean of all atoms": 0.04}, "gap_eV": {"r²SCAN+rVV10": 0.64, "HSE06-D3(BJ)": 1.02}, "dipole_e_Å": 0.04}, {"state": "the path's end", "is": "a minimum", "energy_eV": -1.96, "lengths_Å": {"N145–Si11": 1.72, "H146–Ge12": 1.54, "N145–H146": 3.9}, "stiff_vibrations_per_cm": [1563, 2059, 3543, 3640], "bonded_neighbours_Å": {"Si11": "N145 1.72, Si27 2.36, Si23 2.36, Ge12 2.48", "Ge12": "H146 1.54, Si28 2.40, Si24 2.40, Si11 2.48", "N145": "H148 1.01, H147 1.01, Si11 1.72", "H146": "Ge12 1.54"}, "loewdin_charges_e": {"Si11": 0.56, "Ge12": 0.0, "N145": -0.85, "H146": -0.01, "mean of all atoms": 0.04}, "gap_eV": {"r²SCAN+rVV10": 0.65, "HSE06-D3(BJ)": 1.02}, "dipole_e_Å": -0.05}]}, "structures": {"about": "Positions in Å of the reacting groups and the atoms that hold them, with the vacuum along +z. The slab is periodic in its plane, so two bonded atoms may be printed a cell apart. The minima and saddles are r²SCAN+rVV10's.", "the path's start": "Si11 8.49 7.69 14.80; Ge12 10.91 7.69 15.39; Si23 7.81 5.69 13.76; Si24 11.42 5.88 13.81; Si27 7.81 9.68 13.76; Si28 11.42 9.50 13.81; N145 7.64 7.69 16.58; H146 8.36 7.67 17.30; H147 7.04 6.88 16.71; H148 7.08 8.53 16.72", "the saddle": "Si11 8.37 7.69 14.85; Ge12 10.80 7.69 15.12; Si23 7.79 5.68 13.79; Si24 11.45 5.80 13.78; Si27 7.79 9.69 13.79; Si28 11.45 9.57 13.78; N145 8.31 7.69 16.67; H146 9.82 7.69 16.59; H147 7.94 6.86 17.13; H148 7.94 8.52 17.12", "the path's end": "Si11 8.23 7.69 14.99; Ge12 10.71 7.69 15.05; Si23 7.80 5.71 13.79; Si24 11.43 5.80 13.76; Si27 7.80 9.66 13.79; Si28 11.43 9.58 13.76; N145 7.44 7.69 16.51; H146 11.34 7.69 16.45; H147 7.40 6.85 17.08; H148 7.41 8.52 17.08"}, "run_times": ["relaxations with the learned potential PET-MAD and D3(BJ) (144 atoms): 45 s on 8 vCPUs (Intel Xeon).", "r²SCAN+rVV10 relaxation in our DFT code, with the learned potential PET-MAD choosing the steps, 5 runs (144 to 148 atoms): 54 to 286 s each on 16 vCPUs (AMD EPYC).", "r²SCAN+rVV10 single point in our DFT code, with a search for lower electronic states, 8 runs (144 to 148 atoms): 119 to 247 s each on 16 vCPUs (AMD EPYC).", "search for the step's paths with the learned potential PET-MAD and D3(BJ), 2 runs (148 to 162 atoms): 947 to 2,580 s each on 16 vCPUs (AMD EPYC).", "r²SCAN+rVV10 relaxation of a molecule in our DFT code, with the learned potential PET-MAD choosing the steps (4 atoms): 12 s on 8 vCPUs (AMD EPYC).", "r²SCAN+rVV10 single point of a molecule in our DFT code, with a search for lower electronic states (4 atoms): 13 s on 8 vCPUs (AMD EPYC).", "r²SCAN+rVV10 search for saddles and their ends in our DFT code, with the learned potential PET-MAD choosing the steps (148 atoms): 881 s on 16 vCPUs (AMD EPYC).", "rev-vdW-DF2 single point of a molecule in our DFT code, with a search for lower electronic states (4 atoms): 10 s on 8 vCPUs (AMD EPYC).", "RPBE single point of a molecule in our DFT code, with a search for lower electronic states (4 atoms): 6 s on 8 vCPUs (AMD EPYC).", "HSE06-D3(BJ) single point of a molecule in our DFT code, with a search for lower electronic states (4 atoms): 11 s on 8 vCPUs (AMD EPYC).", "rev-vdW-DF2 single point in our DFT code, with a search for lower electronic states (144 atoms): 67 s on 16 vCPUs (AMD EPYC).", "RPBE single point in our DFT code, with a search for lower electronic states (144 atoms): 48 s on 16 vCPUs (AMD EPYC).", "HSE06-D3(BJ) single point in our DFT code, with a search for lower electronic states (144 atoms): 21 s on one H200.", "rev-vdW-DF2 single points on 3 structures in our DFT code, with a search for lower electronic states (148 atoms): 281 s on 16 vCPUs (AMD EPYC).", "RPBE single points on 3 structures in our DFT code, with a search for lower electronic states (148 atoms): 237 s on 16 vCPUs (AMD EPYC).", "HSE06-D3(BJ) single points on 3 structures in our DFT code, with a search for lower electronic states (148 atoms): 63 s on one H200.", "r²SCAN+rVV10 force constants by finite differences in our DFT code, 4 runs (144 to 148 atoms): 310 to 1,109 s each on 16 vCPUs (AMD EPYC).", "r²SCAN+rVV10 force constants by finite differences in our DFT code (4 atoms): 40 s on 8 vCPUs (AMD EPYC)."]}